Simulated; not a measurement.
{"formula": "Cu5Zn2Al2", "space_group": "C2/m", "property": "Bader charges", "method": {"name": "r²SCAN, with Bader's analysis of the density", "program": "our DFT code", "known_error": "In our tests on over 100 crystals, our DFT code's and VASP's mean charges of an element differed by 0.01 e in the median, and by about 0.3 e at most, in perchlorates, where our DFT code's match a calculation with all the electrons."}, "notes": ["Sites are numbered by element in the order of the structure's list, and are given only where an element's atoms differ by 0.05 e or more.", "A Bader charge is not an oxidation state: in a salt it's usually smaller, and in an alloy it also counts how the atoms share the space.", "Our own script averages the atoms' charges, and gives any maximum of the density on a bond between two like atoms of a non-metal or metalloid to those atoms.", "Electrons between the atoms, as in an electride, count as an atom's unless the density has a maximum there."], "caution": "The crystal's structure or ground state is in some doubt; see the notes after the results.", "structure": {"cell": {"a": 8.685, "b": 3.38, "c": 8.112, "beta": 109.12}, "sites": [["Cu", "2a", 0, 0, 0], ["Cu", "4i", 0.3296, 0, 0.4447], ["Cu", "4i", 0.3375, 0, 0.1101], ["Zn", "4i", 0.0026, 0, 0.664], ["Al", "4i", 0.3302, 0, 0.7848]], "relaxed_in": "r²SCAN", "starting_structure": "a calculated one from the Alexandria database"}, "values": {"mean_charges_e": {"Cu": -0.56, "Zn": -0.08, "Al": 1.48}, "charges_of_unlike_sites_e": {"Cu1": -0.72, "Cu2": -0.5, "Cu3": -0.53}, "mean_basin_volumes_Å3": {"Cu": 14.0, "Zn": 13.2, "Al": 8.0}}, "ground_state": {"method": "r²SCAN", "program": "our DFT code", "energy_above_hull_meV_per_atom": 32, "magnetic_order": "none"}, "notes_on_the_results": {"notes": ["The remaining notes are on the crystal's structure and ground state.", "The crystal's relaxation moved far from the starting structure."]}, "run_times": {"this_property": ["Our DFT code, r²SCAN single point with Bader charges (9 atoms, 800 k-points): 15 s on 16 vCPUs (AMD EPYC)."]}}